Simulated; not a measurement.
{"film": "amorphous HfSiO₄", "guest": "Na", "method": "Plane-wave PAW DFT in our DFT code, at Γ, in fixed periodic cells with one added atom of the guest. Many starts were proposed by a learned potential, and r²SCAN found every structure here, with a cutoff of 330 eV, coarse grids and a held total spin. Energies are single points at those structures, with a free spin and the program's search for lower electronic states, in r²SCAN, r²SCAN+rVV10 and PBEsol at 570 eV, and in HSE06 and DD-PBE0 at 510 eV. (The cutoffs are smooth, and the program's warnings quote their upper ends, 10% higher.) Another method may prefer another site, spin or path than r²SCAN's. DD-PBE0 is PBE0 with 1/ε∞ of exact exchange, here 0.33. A full shell with a wide gap was tested for a magnetic state only in r²SCAN. There is no spin–orbit coupling, and no thermal or zero-point term. A cell's highest filled and lowest empty Kohn–Sham levels are given where they lie at the guest, shifted for its images, which can put them outside the gap.", "cells": "The film is modelled by 6 periodic cells, with no surface, which were chosen from 8 for a low energy, a wide gap and few dangling bonds. First the learned potential PET-MAD-S 1.6 quenched them from the melt at a median rate of about 70 K/ps, with springs to keep hot anions from pairing. r²SCAN, in an earlier build of our DFT code, then aged each by keeping whichever of over 100 local disturbances lowered it, and r²SCAN+rVV10 relaxed it to zero stress. This record uses 3 of them.", "check_against_measurements": "We found no measured energy of solution or charge level to check these against. Ten ions' bonds in silica, two silicate glasses and As₂Se₃ were a mean of 3.7% from those in X-ray absorption, and mostly too long, which missed our mark of 3%. The measured ions have compensating charges nearby, which these lack, and six are in a glass of another composition.", "known_errors": "Cells scatter by a median 0.14 eV, and in 10 trials another seed's first search moved the stablest energy by a mean of 0.15 eV (each about 6% of a typical one), and at worst by 0.65 eV. In cells four times as large, 9 energies at charge +1 moved by a mean of 0.02 eV (about 1%), 16 at +2 by 0.10 eV (2%), and 10 at higher charges by 0.25 eV (5%), and at worst by 0.53 eV. About a tenth of charged sites have a potential that is centred away from the guest, and can be further off. VASP's r²SCAN, at the same structures, differed from 21 energies of solution by a mean of 0.04 eV (1.5%). A search twice as hard found a site over 0.1 eV lower for 16 of 81 charges, and ended that much higher for 3. Real films have rarer and deeper sites, and other defects, than a few small cells do, and their density may differ.", "film_alone": {"atoms_in_a_cell": {"Hf": 18, "O": 72, "Si": 18}, "density_g_per_cm3": 5.52, "r²SCAN_permittivity_at_Γ_as_a_median_of_three_cells": {"static": 8.7, "optical": 3.03}, "gap_at_Γ_eV": {"r²SCAN": 4.81, "r²SCAN+rVV10": 4.77, "PBEsol": 4.25, "HSE06": 5.96, "DD-PBE0": 7.52}}, "definitions": "An energy of solution is that of moving one atom from its own crystal (bcc Na, relaxed in each semilocal method on a dense mesh), or from the vacuum, to the lowest site found in a cell. Any electrons go to or from the middle of that method's gap. A real contact sets another Fermi level, and each eV higher adds the charge × 1 eV, so a negative energy needn't mean that the metal dissolves. A charge is the whole cell's, and needn't be the guest's oxidation state. Its images are corrected by Kumagai and Oba's scheme. Charges from 0 to +1 were tried. A learned potential relaxed over 100 starts in a cell, in its voids and its bonds, and at each charge r²SCAN relaxed the lowest few and some others. The guest replaces no atom, so a slow reaction with the film could end lower. A charge has values only if r²SCAN leaves no loose electron, hole or spin in the film in at least half of the cells, though the film's own bonds may take up or give a pair of electrons. A level under 0 or over the gap lies in a band. Two of the film's atoms count as bonded up to 0.33 Å over their covalent radii's sum, unless both are Si, Ge, B or P and they share two or more N, O or C neighbours. A bond is listed as broken or made only if their distance also changes by over 0.5 Å, and a metal's contacts with metals, Si or Ge aren't listed.", "stablest_charge_at_mid-gap": {"r²SCAN": "+1", "r²SCAN+rVV10": "+1", "PBEsol": "+1", "HSE06": "+1", "DD-PBE0": "+1"}, "its_mean_energy_of_solution_eV": {"from_its_crystal": {"r²SCAN": -2.72, "r²SCAN+rVV10": -2.84, "PBEsol": -2.43}, "from_the_free_atom": {"r²SCAN": -3.8, "r²SCAN+rVV10": -3.98, "PBEsol": -3.59, "HSE06": -3.79, "DD-PBE0": -3.94}}, "references'_moments_μB": {"the_free_atom": 1.0}, "methods_agree_on": {"the_sign_from_its_crystal": true, "the_sign_from_the_free_atom": true}, "by_charge": {"+1": {"mean_from_its_crystal_eV": {"r²SCAN": -2.72, "r²SCAN+rVV10": -2.84, "PBEsol": -2.43}, "mean_from_the_free_atom_eV": {"r²SCAN": -3.8, "r²SCAN+rVV10": -3.98, "PBEsol": -3.59, "HSE06": -3.79, "DD-PBE0": -3.94}, "r²SCAN_lowest_sites": {"cell 1": {"from_its_crystal_eV": -2.92, "charge_correction_in_that_eV": 0.27, "film's_bonds_changed": {"broken": {"Hf–O": 2, "Si–O": 1}, "made": {"Hf–O": 3}}, "neighbours_Å": "O 2.31, O 2.35, O 2.50, O 2.51, O 2.54, O 2.85", "guest's_Bader_charge_e": 0.91, "cell's_moment_μB": 0, "atoms_within_3.6_Å_of_the_guest_xyz": "O 2.10 -0.80 -0.53; O 0.53 1.08 2.02; O 0.16 0.10 -2.49; O -2.39 -0.72 0.26; O 0.42 -2.14 1.29; O -2.10 1.01 -1.64; O 1.23 2.63 -0.98; Si -1.10 1.08 -2.90; Si -3.19 0.05 -0.94; Si -0.47 2.40 2.26; Hf 2.38 -2.25 0.84; O -2.00 2.19 1.79; Si 1.81 0.58 2.91; Si 0.25 -1.35 -3.26; Si 3.33 -0.03 -1.25; O 2.73 -0.64 2.23"}, "cell 2": {"from_its_crystal_eV": -2.62, "charge_correction_in_that_eV": 0.22, "film's_bonds_changed": {"broken": {"Hf–O": 1}}, "neighbours_Å": "O 2.21, O 2.32, O 2.36, O 2.54", "guest's_Bader_charge_e": 0.91, "cell's_moment_μB": 0, "atoms_within_3.6_Å_of_the_guest_xyz": "O -1.46 -1.01 -1.32; O 2.28 0.38 -0.25; O -0.27 2.33 0.30; O -1.07 0.76 2.17; Si -0.69 2.27 1.88; O 1.80 -1.67 -1.88; Si 2.85 -1.06 -0.84; O -3.18 -0.89 1.10; Si -1.57 -1.38 -2.87; Si -0.19 3.44 -0.89"}, "cell 3": {"from_its_crystal_eV": -2.63, "charge_correction_in_that_eV": 0.25, "film's_bonds_changed": {"broken": {"Hf–O": 1, "Si–O": 1}, "made": {"Si–O": 1}}, "neighbours_Å": "O 2.18, O 2.24, O 2.31, O 2.72", "guest's_Bader_charge_e": 0.9, "cell's_moment_μB": 0, "atoms_within_3.6_Å_of_the_guest_xyz": "O -0.01 1.50 1.59; O -1.60 -1.34 0.80; O 0.61 0.10 -2.23; O 2.52 0.83 -0.57; Si 2.20 -0.07 -1.89; Si 0.87 1.15 2.90; O 2.66 -1.60 -1.52; Si -2.83 -0.98 1.80"}}}}, "charges_with_no_value": {"0": "In r²SCAN an electron lies in the film, away from the guest, in most or all of the cells."}, "doubts": ["Some of these results are doubtful; see the notes after them."], "notes_on_the_results": {"doubts": ["At charge +1 in cell 3, the film ends 0.25 eV lower in r²SCAN once the guest is taken out again, and that gain isn't counted."]}, "run_times": ["the guest's starting places, by geometry alone, 3 runs: 5 s each on 4 vCPUs (AMD EPYC 9755).", "relaxations with a learned potential, and not DFT, 12 runs (109 atoms): 6 to 14 s each on one shared H100.", "relaxations at each charge, in r²SCAN at the searches' cutoff, in our DFT code, 3 runs (109 atoms): 55 to 64 s each on one H100.", "single points in r²SCAN, then r²SCAN+rVV10, then PBEsol, with the search for lower states, in our DFT code, 6 runs (108 to 109 atoms): 145 to 192 s each on 8 vCPUs (AMD EPYC, AMD EPYC 9755).", "single points in HSE06, then DD-PBE0, with the search for lower states, in our DFT code, 3 runs (108 atoms): 18 to 23 s each on one H200.", "relaxations at each charge, in r²SCAN at the searches' cutoff, in our DFT code, 3 runs: 1 s each on 4 vCPUs (AMD EPYC 9755).", "single points in HSE06, then DD-PBE0, with the search for lower states, in our DFT code, 3 runs (109 atoms): 17 to 25 s each on one H100.", "relaxations of the film with the guest taken out, in r²SCAN at the searches' cutoff, in our DFT code, 3 runs (108 atoms): 73 to 87 s each on 4 vCPUs (AMD EPYC 9755).", "single points in r²SCAN, with the search for lower states, in our DFT code (108 atoms): 103 s on 8 vCPUs (AMD EPYC 9755).", "the free atom in r²SCAN, in our DFT code (1 atoms): 24 s on 8 vCPUs (AMD EPYC).", "the free atom in r²SCAN+rVV10, in our DFT code (1 atoms): 30 s on 8 vCPUs (AMD EPYC).", "the free atom in PBEsol, in our DFT code (1 atoms): 10 s on 8 vCPUs (AMD EPYC).", "the free atom in HSE06, in our DFT code (1 atoms): 23 s on 8 vCPUs (AMD EPYC).", "the free atom in DD-PBE0, in our DFT code (1 atoms): 25 s on 8 vCPUs (AMD EPYC 9755).", "the guest's own crystal, relaxed in r²SCAN, in our DFT code (1 atoms): 10 s on 8 vCPUs (AMD EPYC).", "the guest's own crystal, relaxed in r²SCAN+rVV10, in our DFT code (1 atoms): 10 s on 8 vCPUs (AMD EPYC).", "the guest's own crystal, relaxed in PBEsol, in our DFT code (1 atoms): 8 s on 8 vCPUs (AMD EPYC)."]}